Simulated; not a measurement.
{"fragment": "SiH2CH3", "formula": "SiCH5", "covered_by": "Ru*, 16 in the cell, or 16.5 a nm²", "face": "CsCl-type RuSi(110)", "about": "Part of a network of reactions for the thermal atomic layer deposition of RuSi on itself. The slab was cut from the crystal at rev-vdW-DF2's lattice (a = 2.931 Å), and is 6.3 Å thick, with its lowest 50% of atoms held and Ru and Si outermost. In rev-vdW-DF2 it had the lowest surface energy of 8 endings of 5 low-index faces that aren't polar, each in its smallest cell, at chemical potentials midway between those of the film's equilibria with its two neighbouring solids. In rev-vdW-DF2's tests of this slab with Cl, CO and an adatom, a finer k-mesh than the energies' moved an energy of adsorption by up to 0.03 eV (1.5%), a wider cell (where the site was the same) by 0.02 eV (1.1%), and more held layers by 0.04 eV (2.2%), where the percentages are of those energies' mean size. The film is taken to be this form of the crystal, though it may grow in another, or be amorphous.", "method": "Plane-wave PAW DFT in our DFT code. rev-vdW-DF2 made the structures and vibrations, from starts that learned potentials proposed, and r²SCAN+rVV10, optB88-vdW and RPBE are single points on those structures. optB88-vdW is close kin to rev-vdW-DF2, so their agreement shows little. RPBE has no dispersion, so it binds large fragments too weakly, to the slab and to each other. A star marks what is adsorbed. Energies are electronic, with no zero-point energy unless they say so. PET-MAD ran with D3 dispersion. The slab is Ru32Si32, with its lowest 32 atoms held, in a cell of 0.97 nm² by 25 Å, with a dipole correction. Its k-mesh is 2×2 shifted for structures and 3×3 for energies, which are extrapolated from a Gaussian smearing of 0.2 eV. Each energy had a search for lower electronic states. rev-vdW-DF2's also tested for a magnet, and the other methods have spin only where it found one. But r²SCAN+rVV10, which favours magnets, was tried with spin on this layer in any case. In a bond or a structure the slab's atoms are marked (s) and the layer's (l), and z is from the slab's highest atom under the layer alone. Atoms count as bonded within 1.22 times the sum of their covalent radii plus 0.1 Å, and hollows of different stacking aren't told apart. Wavenumbers are with the slab held still, so by the reduced mass the stretch of a bond to one of its atoms is too low, by up to about half where that atom is much the lighter. The layer is held still too, so the stretch of a heavy atom's bond to one of its light atoms can be several times too low. The layer serves as the surface. Its atoms stay near their places in the lowest arrangement found in which all touch the slab, and none of the slab's moves by over about 1.8 Å. Each energy is taken against that layer alone. Whatever the equation names is added to the whole layer. Whether such a layer would form, or last at a process's temperature, isn't tested here.", "the_layer_alone_in_rev-vdW-DF2": {"copies_by_their_bonds": {"Ru to 2 Ru and 2 Si": 8, "Ru to 2 Ru": 8}, "contacts_of_bonding_length_between_copies": {"Ru–Ru": 44}}, "known_errors": ["Against 9 binding energies of H, O and small molecules on Ru, Rh and Ir, derived from measurements, the mean absolute error was 0.33 eV (29% of the mean size) in rev-vdW-DF2, 0.49 (43%) in r²SCAN+rVV10, 0.33 (29%) in optB88-vdW and 0.29 (25%) in RPBE. In rev-vdW-DF2, all of them were too strong. RPBE's error is mostly that of NH₃ and two alkanes, which it binds too weakly or not at all. In rev-vdW-DF2, 7 differences between them of over 0.2 eV (0.61 on average) were 25% off, and 100% had the right sign. So rev-vdW-DF2 missed our pass mark (0.2 eV and 25%, with differences under 50% off and 85% right in sign). Trends between faces are barely tested. No measured case had a halogen, a precursor or a large ligand, or was on Mo or a compound.", "That check is of clean faces. Among spectators only two values were checked, water's binding among O on Ru and CO's barrier to burning among O on Rh (with 0.44 of a layer, against the measured 0.5), and the mean absolute error was 0.18 eV (20% of the mean size) in rev-vdW-DF2, 0.33 (37%) in r²SCAN+rVV10, 0.18 (21%) in optB88-vdW and 0.27 (30%) in RPBE. These are too few for a pass.", "A lower arrangement may exist. A fragment that is no step's reactant has seldom had such a start.", "Of 161 random states and tops on covered faces, a search twice as long from another seed found one lower by over 0.1 eV for 29 (18%), by 1.12 eV at most, and only a higher one for 25. It found one for 1 of the 2 that had none.", "In 14 random cases with no spin in the narrower cells, VASP's r²SCAN+rVV10 gave the saddles' heights over their two ends within 0.008 eV of this program's on average (1.0% of their mean size), and 0.04 eV at worst."], "search": "The learned potential PET-MAD relaxed 40 starts, and then 16 changes to the lowest. Another learned potential relaxed the lowest again, with more starts. DFT relaxed 5 of the proposed structures.", "reaction": "CH4(g) + SiH4(g) → SiH2CH3* + 1.5 H2(g)", "its_energy_eV": {"covered": {"rev-vdW-DF2": -2.05, "r²SCAN+rVV10": -2.59, "optB88-vdW": -1.95, "RPBE": -1.29, "range": "1.30 eV, 66% of their mean size (0.64 eV without RPBE)", "signs": "agree"}, "clean": {"rev-vdW-DF2": -1.16, "r²SCAN+rVV10": -1.26, "optB88-vdW": -1.04, "RPBE": -0.43}}, "rise_from_the_clean_face_eV": {"rev-vdW-DF2": -0.89, "r²SCAN+rVV10": -1.33, "optB88-vdW": -0.91, "RPBE": -0.86, "range": "0.47 eV, 47% of their mean size (0.44 eV without RPBE)", "signs": "agree"}, "in_rev-vdW-DF2": {"bonded": "Si to 2 Ru; H to 1 Ru", "bonded_on_the_clean_face": "Si to 2 Ru; H to 1 Ru", "bonds_to_the_slab_Å": {"Si5–Ru(l)": [2.37, 2.42], "H7–Ru(l)": [1.68]}, "own_bonds_Å": {"C1–H2": 1.1, "C1–H3": 1.1, "C1–H4": 1.1, "C1–Si5": 1.88, "Si5–H6": 1.5, "Si5–H7": 1.8}, "bader_charge_e": 0.32, "bader_charges_e": {"C1": -0.71, "H2": 0.02, "H3": 0.01, "H4": 0.03, "Si5": 1.94, "H6": -0.64, "H7": -0.34}, "work_function_eV": {"the_layer_alone": 5.37, "with_it": 5.02}, "wavenumbers_cm-1": "48 82 103 159 193 269 317 550 635 682 730 841 873 1220 1385 1393 1720 2071 2926 3011 3012", "structure_Å": "C1 0.00 0.00 5.47; H2 -0.49 -0.80 6.05; H3 0.85 -0.43 4.92; H4 0.38 0.75 6.19; Si5 -1.27 0.79 4.33; H6 -2.34 1.39 5.21; H7 -0.61 2.42 3.96; Ru(l) -0.55 1.98 2.34; Ru(l) -2.10 -0.21 2.35"}, "doubts": ["Some of these results are doubtful; see the notes after them."], "notes_on_the_results": {"doubts": ["SiH2CH3* had the program's warning on its electronic state: changed order, unconfirmed state.", "The layer alone has a moment in r²SCAN+rVV10 that differs from rev-vdW-DF2's by over 2 μB, so that energy may include the slab's own magnetism.", "The layer alone had the program's warning on its electronic state: lower energy magnetic state, saddle point, unconfirmed state."]}, "run_times": ["a search for a fragment's layers with the learned potential PET-MAD (84 atoms): 1,444 s on 16 vCPUs (AMD EPYC).", "anneals by molecular dynamics, and relaxations with a learned potential, and not DFT (80 atoms): 125 s on one shared H100.", "relaxations with a learned potential, and not DFT, 2 runs (80 to 87 atoms): 1 to 10 s each on one shared H100.", "rev-vdW-DF2 relaxation of a slab in our DFT code, 9 runs (80 to 87 atoms): 184 to 379 s each on 16 vCPUs (AMD EPYC, Intel Xeon).", "rev-vdW-DF2 single point on a slab in our DFT code, with a search for lower electronic states, 4 runs (80 to 87 atoms): 61 to 293 s each on 16 vCPUs (AMD EPYC, Intel Xeon).", "a search for a fragment's poses with the learned potential PET-MAD (87 atoms): 243 s on 16 vCPUs (Intel Xeon).", "r²SCAN+rVV10 single point on a slab in our DFT code, with a search for lower electronic states, 4 runs (80 to 87 atoms): 137 to 6,022 s each on 16 vCPUs (AMD EPYC, Intel Xeon).", "optB88-vdW single point on a slab in our DFT code, with a search for lower electronic states, 2 runs (80 to 87 atoms): 70 to 104 s each on 16 vCPUs (Intel Xeon).", "RPBE single point on a slab in our DFT code, with a search for lower electronic states, 2 runs (80 to 87 atoms): 45 to 57 s each on 16 vCPUs (AMD EPYC, Intel Xeon).", "rev-vdW-DF2 force constants of an adsorbate by finite differences in our DFT code, 2 runs (87 atoms): 664 to 680 s each on 16 vCPUs (Intel Xeon)."]}